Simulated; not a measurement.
{"formula": "La6Ru2IrAu", "space_group": "R3", "property": "Bader charges", "method": {"name": "r²SCAN, with Bader's analysis of the density", "program": "our DFT code", "known_error": "In our tests on over 100 crystals, our DFT code's and VASP's mean charges of an element differed by 0.01 e in the median, and by about 0.3 e at most, in perchlorates, where our DFT code's match a calculation with all the electrons."}, "notes": ["A Bader charge is not an oxidation state: in a salt it's usually smaller, and in an alloy it also counts how the atoms share the space.", "Our own script averages the atoms' charges, and gives any maximum of the density on a bond between two like atoms of a non-metal or metalloid to those atoms.", "Electrons between the atoms, as in an electride, count as an atom's unless the density has a maximum there.", "The values leave out spin–orbit coupling."], "structure": {"cell": {"a": 7.275, "c": 19.998}, "sites": [["La", "9b", -0.0001, 0.6367, 0], ["La", "9b", 0.0126, 0.3442, 0.5054], ["Ru", "3a", 0, 0, 0.2553], ["Ru", "3a", 0, 0, 0.7602], ["Ir", "3a", 0, 0, 0.5827], ["Au", "3a", 0, 0, 0.0808]], "relaxed_in": "r²SCAN", "starting_structure": "a calculated one from the Alexandria database"}, "values": {"mean_charges_e": {"La": 1.17, "Ru": -1.77, "Ir": -1.98, "Au": -1.52}, "mean_basin_volumes_Å3": {"La": 28.0, "Ru": 33.0, "Ir": 34.5, "Au": 36.6}}, "ground_state": {"method": "r²SCAN", "program": "our DFT code", "energy_above_hull_meV_per_atom": 77, "magnetic_order": "none"}, "run_times": {"this_property": ["Our DFT code, r²SCAN single point with Bader charges (10 atoms, 324 k-points): 21 s on 16 vCPUs (AMD EPYC)."]}}